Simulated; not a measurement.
{"formula": "(C6H8N4)Cl2", "space_group": "C2/m", "property": "effective masses", "method": {"name": "r²SCAN+rVV10 without spin–orbit coupling or phonons, as the bare bands' conductivity masses, averaged over each edge's carriers at 300 K", "program": "The DFT code and BoltzTraP2 26.3.1"}, "notes": ["A carrier's mass is the harmonic mean over directions.", "The distance to the next band is the least at one k-point, among the states within 0.1 eV of the edge.", "Coordinates of k are in the reciprocal axes of the conventional cell.", "The remaining notes are on the crystal's structure and ground state.", "In a crystal of molecules, the gap in r²SCAN+rVV10 was typically 35 to 45% narrower than by G₀W₀ in our tests."], "caution": "Some of these results are doubtful; see the notes after them.", "values": {"electron_mass_mₑ": 2.3, "electron_masses_by_direction_mₑ": {"at 22° from the normal to the ab plane": 1.7, "along b": 2.0, "at 3° from [10−1]": 4.7}, "electron_density_of_states_mass_mₑ": 2.3, "effective_density_of_conduction_states_at_300_K_per_cm3": 9e+19, "conduction_bottom_at": "zone-boundary point k = (0, 0, 0.5)", "distance_to_the_next_conduction_band_eV": 2.49, "hole_mass_mₑ": 5.8, "hole_masses_by_direction_mₑ": {"at 28° from [101]": 2.9, "along b": 6.9, "at 9° from [10−1]": 42}, "hole_density_of_states_mass_mₑ": 11, "effective_density_of_valence_states_at_300_K_per_cm3": 9.1e+20, "valence_top_at": "zone-boundary point k = (0, 1, 0)", "distance_to_the_next_valence_band_eV": 0.28}, "structure": {"cell": {"a": 9.283, "b": 10.131, "c": 4.745, "beta": 100.19}, "sites": [["C", "4g", 0, 0.0704, 0], ["C", "8j", 0.048, 0.2776, 0.9065], ["H", "8j", 0.097, 0.3575, 0.8059], ["H", "8j", 0.1481, 0.113, 0.7237], ["N", "8j", 0.0762, 0.1483, 0.8522], ["Cl", "4i", 0.2747, 0, 0.5098]], "relaxed_in": "r²SCAN+rVV10", "starting_structure": "a measured one from the Crystallography Open Database"}, "ground_state": {"method": "r²SCAN+rVV10", "program": "dft", "energy_above_hull_meV_per_atom": 184, "magnetic_order": "none"}, "notes_on_the_results": {"notes": ["The remaining notes are on the crystal's structure and ground state.", "Its volume ends 5% smaller than in the measured structure from which it began. The calculation leaves out thermal and zero-point expansion."], "on_the_method": {"known_error": "We have no test on crystals of molecules or on bands as narrow as its holes', whose masses depend strongly on the functional, and whose real carriers often hop as small polarons."}}, "run_times": {"this_property": ["r²SCAN+rVV10 single point with band energies, 4 runs (20 atoms, 48 k-points): from 7 s (bands at 84 k-points) to 12 s (bands at 320 k-points) on 16 vCPUs (AMD EPYC), summing to 37 s.", "r²SCAN+rVV10 single point with band energies (20 atoms, 48 k-points, bands at 1 k-point): 7 s on 4 vCPUs (AMD EPYC).", "BoltzTraP2, band interpolation and Boltzmann transport (20 atoms, 3 bands, 341 irreducible k-points): 4 s on 4 vCPUs (AMD EPYC).", "Together these used 11 vCPU-minutes."]}}